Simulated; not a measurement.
{"formula": "Tl2SnAs2Se6", "space_group": "P-3", "property": "Bader charges", "method": {"name": "r²SCAN+rVV10, with Bader's analysis of the density", "program": "our DFT code", "known_error": "In our tests on over 100 crystals, our DFT code's and VASP's mean charges of an element differed by 0.01 e in the median, and by about 0.3 e at most, in perchlorates, where our DFT code's match a calculation with all the electrons."}, "notes": ["A Bader charge is not an oxidation state: in a salt it's usually smaller, and in an alloy it also counts how the atoms share the space.", "Our own script averages the atoms' charges, and gives any maximum of the density on a bond between two like atoms of a non-metal or metalloid to those atoms.", "The values leave out spin–orbit coupling.", "The remaining notes are on the crystal's structure and ground state.", "Without spin–orbit coupling, a narrow gap in r²SCAN+rVV10 of a compound of Sb, Te, Hg or Tl can be too wide as well as too narrow."], "values": {"mean_charges_e": {"Tl": 0.59, "Sn": 1.35, "As": 0.5, "Se": -0.59}, "mean_basin_volumes_Å3": {"Tl": 30.2, "Sn": 17.3, "As": 21.9, "Se": 31.6}}, "structure": {"cell": {"a": 7.017, "c": 7.291}, "sites": [["Tl", "2d", "1/3", "2/3", 0.3828], ["Sn", "1a", 0, 0, 0], ["As", "2d", "1/3", "2/3", 0.9262], ["Se", "6g", 0.1054, 0.333, 0.7605]], "relaxed_in": "r²SCAN+rVV10", "starting_structure": "a calculated one, made by putting other elements into a structure from the Materials Project or the Crystallography Open Database and relaxing it with the learned potential PET-OMat"}, "ground_state": {"method": "r²SCAN+rVV10", "program": "our DFT code", "energy_above_hull_meV_per_atom": 0, "magnetic_order": "none"}, "run_times": {"this_property": ["Our DFT code, r²SCAN+rVV10 single point with Bader charges (11 atoms, 135 k-points): 36 s on 4 vCPUs (Intel Xeon)."]}}